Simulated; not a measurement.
{"formula": "Al4C3", "space_group": "R-3m", "property": "point defect", "of": {"defect": "Si on Al's site", "site": ["Al", "6c", 0, 0, 0.1301]}, "method": {"name": "HSE06 supercell at one k-point, with the atoms held where r²SCAN left them after a search in PBEsol, and corrected for its size", "program": "VASP 6.6.1, with our DFT code for the band gap and the permittivities, and pydefect 0.10.1 for the correction", "known_error": "Twenty donors' levels were 0.13 eV from measured ones on average, but the eight deeper than 0.1 eV were 0.3 off and the worst 1.2."}, "notes": ["A DX centre isn't ruled out, since the search has missed that deep state of charge −1 in other such donors. Only the nearest neighbours are listed, so longer bonds may be left out.", "A shallow level's depth isn't the hybrid's own, since the model takes its mass and permittivity from the study in r²SCAN.", "The remaining notes are on the crystal's structure and ground state.", "The gap in r²SCAN is typically 20 to 30% too narrow, by our tests."], "caution": "Some of these results are doubtful; see the notes after them.", "values": {"host_band_gap_eV": 2.16, "stable_charges": [1, 0], "further_charges_may_be_stable": true, "transition_levels": [{"charges": "+1/0", "above_valence_band_eV": 2.14, "below_conduction_band_eV": 0.02, "kind": "shallow donor"}]}, "structure": {"cell": {"a": 3.337, "c": 24.948}, "sites": [["Al", "6c", 0, 0, 0.1301], ["Al", "6c", 0, 0, 0.2935], ["C", "3a", 0, 0, 0], ["C", "6c", 0, 0, 0.2168]], "relaxed_in": "r²SCAN", "starting_structure": "a measured one from the Crystallography Open Database"}, "ground_state": {"method": "r²SCAN", "program": "our DFT code", "energy_above_hull_meV_per_atom": 0, "magnetic_order": "none"}, "notes_on_the_results": {"notes": ["Charges from +1 to −1 were calculated, in a supercell of 63 atoms whose images lie 9.8 Å apart. There, at one k-point, VASP relaxed nine defect structures with PBEsol, and then, with r²SCAN, the best at each charge that the defect held. A relaxation stops, often at its first step in the second functional, once it is predicted to gain under 4 meV more in the first or 8 meV in the second, and that gain is counted. One that runs out of steps may have up to 50 meV left. The size correction (after Kumagai and Oba) uses a static permittivity of 15.3 to 17.1 by axis. Of two sites it is on the one that is lowest at a charge of +1, by 1.44 eV in PBEsol. Its other charges were started only there, and on another site its levels may differ.", "VASP then ran HSE06 on two of the defect's structures and on the perfect cell, with the atoms held. Those are the states that were stable in r²SCAN or might become so, and the hybrid hasn't tested any other charge. The valence-band top is the perfect cell's highest level, moved by r²SCAN's step from its k-point to the true top, and the gap of 2.2 eV is HSE06's by our DFT code.", "As the Fermi level rises through the gap, the defect's charge goes from +1 to 0. (+1/0) is shallow: no deeper state of its electron was found, and a hydrogen-like model with a calculated band mass of 0.36 free-electron masses binds it by roughly 0.019 eV. No negative state was found to be stable in the gap.", "Counting from the valence-band top, the study from r²SCAN's energies, in the same gap, has (+1/0) shallow, about 0.019 eV from its own band's edge by a hydrogen-like model.", "At a charge of +1, it has 4 C at 1.86 to 2.01 Å, where Al had 4 C at 1.96 to 2.16 Å.", "In HSE06 some of the charge is in a band at a charge of 0, so that state is left out.", "These further numbers aren't settled. A state at a charge of 0 isn't counted, since some of the charge is in a band. If it is counted, then by HSE06's own states, at +1 and 0, (+1/0) lies 0.16 eV inside the conduction band. The energy of so spread an electron depends on the cell. At its one k-point, the perfect crystal's lowest empty level lies 0.54 eV above the conduction-band bottom, and the electron gains up to 0.18 eV by exchange with itself."]}, "run_times": {"this_property": ["Our DFT code, r²SCAN single point (7 atoms, 121 k-points): 3 s on 4 vCPUs (AMD EPYC).", "Our DFT code, HSE06 single point with band energies (7 atoms, 121 k-points, bands at 3 k-points): 17 s on 16 vCPUs (AMD EPYC).", "Our DFT code, r²SCAN single point with band energies (7 atoms, 432 k-points, bands at 4 k-points): 2 s on 4 vCPUs (AMD EPYC).", "Our DFT code, r²SCAN DFPT Γ-point phonons, permittivity and Born charges with their ground state (7 atoms, 256 k-points, 256-point k-mesh for the field's response in a reduced basis): 94 s on 16 vCPUs (Intel Xeon).", "pydefect, finite-size charge corrections, 9 runs: 2 to 3 s each on 4 vCPUs, summing to 20 s.", "Its runs, timed or not, include those on the perfect crystal, and the semilocal search for the defect's structures."]}}